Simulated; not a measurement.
{"formula": "Sr6YFe(BO3)6", "space_group": "R-3", "property": "band gap", "method": {"name": "HSE06, without phonons or spin–orbit coupling", "program": "dft", "known_error": "In our tests on 44 magnetic insulators of 3d metals, HSE06 missed the measured gap, mostly an edge of absorption, by 0.7 eV on average, and was usually too wide."}, "notes": ["The least direct gap is taken within one spin.", "Excitations within a partly filled d shell can absorb light far below this gap.", "Coordinates of k are in the reciprocal axes of the conventional cell.", "The remaining notes are on the crystal's structure and ground state.", "r²SCAN+U can choose the wrong magnetic order, or give one to a crystal that really has none."], "caution": "The crystal's structure or ground state is in some doubt; see the notes after the results.", "values": {"band_gap_eV": 3.86, "gap_type": "between opposite spins", "valence_top_at": "zone-boundary point k = (0.5, 0, 0.5)", "conduction_bottom_at": "zone-boundary point k = (0, 1, 0.5)", "least_direct_gap_eV": 4.0, "least_direct_gap_at": "zone-boundary point k = (0, 1, 0.5)", "sizes_of_the_largest_moments_within_atomic_spheres_μB": {"Fe": 4.09}}, "structure": {"cell": {"a": 12.202, "c": 9.182}, "sites": [["Sr", "18f", 0.043, 0.4714, 0.3062], ["Y", "3a", 0, 0, 0], ["Fe", "3b", 0, 0, 0.5], ["B", "18f", 0.0574, 0.1939, 0.2403], ["O", "18f", 0.0055, 0.263, 0.1904], ["O", "18f", 0.0341, 0.872, 0.1496], ["O", "18f", 0.0461, 0.1596, 0.386]], "relaxed_in": "r²SCAN+U (U = 2.5 eV on Fe)", "starting_structure": "a calculated one from the Materials Cloud three-dimensional crystals database, as copied in the data set Massive Atomic Diversity"}, "ground_state": {"method": "r²SCAN+U", "program": "dft", "energy_above_hull_meV_per_atom": 0, "band_gap_eV": 2.71, "magnetic_order": "ferromagnetic", "kind_of_order_is_decided_in_this_method": false}, "notes_on_the_results": {"notes": ["The valence top is in the majority spin, and the conduction bottom in the other.", "The remaining notes are on the crystal's structure and ground state.", "The magnetic order is undecided, since the lowest states are too close to rank with confidence. The spins lie 7.7 Å or more apart and hardly couple, so they would be paramagnetic at all but the lowest temperatures."]}, "run_times": {"this_property": ["HSE06 single point with band energies (32 atoms, 3×3×3 k-mesh, bands at 3 k-points, spin-polarised): 4.2 min on 16 vCPUs (Intel Xeon)."]}}